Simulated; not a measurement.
{"formula": "Mn2Ni3Ge", "space_group": "R-3m", "property": "orbital make-up of the electronic states", "method": {"name": "r²SCAN, with Löwdin's projections of the states", "program": "our DFT code", "known_error": "In our tests on 61 crystals, our DFT code and VASP agreed within 0.05 eV on a centre and 1 point on a share nine times in ten, but another choice of orbitals often changes a share by 10 to 60% of itself, and typically moves a centre by 0.1 eV, or by 0.3 for an early metal's d and 0.7 for a metal's p."}, "notes": ["Our DFT code projects the states on free atoms' orbitals, made orthogonal by Löwdin's method, and our own script averages over energy, so counts and shares are approximate.", "A shell's centre is the mean energy of the middle 80% of its filled states, over all its element's atoms, and its marks are the means around their 10% and 90% points. Its count includes its share of the bonds, so a formally empty shell has one too.", "Energies are from the Fermi level, and states are counted down to −12 eV, or −17 for Ge 4s and Ge 4p. A shell may have gaps between its marks, so its centre is a mean and needn't be a level. Weight in a distant band can pull a mark far out, and the centre too.", "Densities of states are of both spins, and are converged to about 5%, except beside narrow peaks and in dips. Those at the Fermi level are averaged over about 0.1 eV, so beside a steep edge they take in its tail.", "The rest of the states lies in shells that aren't named, such as most elements' outer s, or in no orbital, as between the atoms. Most metals' empty p shells aren't projected on, so their neighbours' counts and shares take in part of that weight.", "The remaining notes are on the crystal's structure and ground state.", "r²SCAN can give a metal moments that are too large, or that the real one lacks, and can choose the wrong order.", "r²SCAN's large moments on Mn made several metals' volumes over 5% too large in our tests."], "structure": {"cell": {"a": 4.825, "c": 11.181}, "sites": [["Mn", "6c", 0, 0, 0.3776], ["Ni", "9d", 0.5, 0, 0.5], ["Ge", "3a", 0, 0, 0]], "relaxed_in": "r²SCAN", "starting_structure": "a calculated one from the Alexandria database"}, "values": {"filled_shells": {"Mn 3d": {"electrons_per_atom": 5.5, "centre_eV": -3.28, "lower_mark_eV": -4.6, "upper_mark_eV": -1.3}, "Ni 3d": {"electrons_per_atom": 8.9, "centre_eV": -2.08, "lower_mark_eV": -3.9, "upper_mark_eV": -0.8}, "Ge 4s": {"electrons_per_atom": 1.5, "centre_eV": -10.04, "lower_mark_eV": -11.3, "upper_mark_eV": -3.9}, "Ge 4p": {"electrons_per_atom": 3.3, "centre_eV": -4.74, "lower_mark_eV": -6.8, "upper_mark_eV": -1.5}}, "states_at_the_fermi_level_per_eV_per_atom": 0.62, "mean_states_per_eV_per_atom_in_ranges_from_the_fermi_level": {"−1.5 to 0 eV": 1.35, "−0.3 to 0 eV": 0.59, "0 to 0.3 eV": 0.61, "0 to 1.5 eV": 0.52}, "shares_at_the_fermi_level_percent": {"Ni 3d": 49, "Mn 3d": 22, "Ge 4p": 9, "Ge 4s": 1, "the rest": 18}, "states_at_the_fermi_level_per_eV_per_atom_of_its_element": {"Mn 3d": 0.42, "Ni 3d": 0.61, "Ge 4s": 0.032, "Ge 4p": 0.34}}, "ground_state": {"method": "r²SCAN", "program": "our DFT code", "energy_above_hull_meV_per_atom": 9, "magnetic_order": "antiferromagnetic"}, "notes_on_the_results": {"notes": ["Within 1.5 eV of the Fermi level the density of states, per eV and atom and averaged over about 0.1 eV, is highest (2.58) at −1.10 eV. It stays above half of that from −1.98 to −0.83 eV, which reaches beyond those 1.5 eV. Within 1.5 eV of the Fermi level it is lowest (0.15) at +0.85 eV.", "The remaining notes are on the crystal's structure and ground state.", "The crystal lies 9 meV per atom above another structure of this formula, one from our own calculations in space group P6_3/mmc."]}, "run_times": {"this_property": ["Our DFT code, r²SCAN single point with density of states (6 atoms, 9×9×9 k-mesh, 17×17×17 k-mesh for the density of states, spin-polarised): 43 s on 16 vCPUs (AMD EPYC)."]}}